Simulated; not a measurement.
{"formula": "LiTiF5", "space_group": "C2/c", "property": "point defect", "of": {"defect": "Al on Ti's site"}, "method": {"name": "HSE06 supercell at one k-point, with the atoms held where r²SCAN left them after a search in PBEsol, and corrected for its size", "program": "VASP 6.6.1, with our DFT code for the band gap and the permittivities, and pydefect 0.10.1 for the correction", "known_error": "Only two deep acceptors' levels were checked, which were 0.06 and 0.13 eV deeper than measured; it binds localised holes less deeply than our study in r²SCAN, by up to 2 eV in the widest gaps."}, "notes": ["Charges from +1 to −1 were calculated, in a supercell of 70 atoms whose images lie 10.1 Å apart. There, at one mean-value k-point, away from Γ, VASP relaxed ten defect structures with PBEsol, and then, with r²SCAN, the best at each charge that the defect held. A relaxation stops, often at its first step in the second functional, once it is predicted to gain under 4 meV more in the first or 8 meV in the second, and that gain is counted. One that runs out of steps may have up to 50 meV left. The size correction (after Kumagai and Oba) uses a static permittivity of 5 to 26 by axis.", "Only the nearest neighbours are listed, so longer bonds may be left out.", "The remaining notes are on the crystal's structure and ground state.", "The gap of a halide in r²SCAN is typically 25 to 35% too narrow, by our tests."], "caution": "Some of these results are doubtful; see the notes after them.", "structure": {"cell": {"a": 8.129, "b": 6.733, "c": 7.559, "beta": 118.66}, "sites": [["Li", "4e", 0, 0.4414, 0.25], ["Ti", "4a", 0, 0, 0], ["F", "4e", 0, 0.9296, 0.25], ["F", "8f", 0.0299, 0.2632, 0.4564], ["F", "8f", 0.2445, 0.4653, 0.861]], "relaxed_in": "r²SCAN", "starting_structure": "a calculated one from the Alexandria database"}, "values": {"host_band_gap_eV": 6.38, "stable_charges": [0, -1], "further_charges_may_be_stable": true, "transition_levels": [{"charges": "0/-1", "above_valence_band_eV": 1.8, "below_conduction_band_eV": 4.57}]}, "ground_state": {"method": "r²SCAN", "program": "our DFT code", "energy_above_hull_meV_per_atom": 12, "magnetic_order": "none"}, "notes_on_the_results": {"notes": ["VASP then ran HSE06 on two of the defect's structures and on the perfect cell, with the atoms held. Those are the states that were stable in r²SCAN or might become so, and the hybrid hasn't tested any other charge. The valence-band top is the perfect cell's highest level, moved by r²SCAN's step from its k-point to the true top, and the gap of 6.4 eV is HSE06's by our DFT code.", "As the Fermi level rises through the gap, the defect's charge goes from 0 to −1. (0/−1) lies 1.80 eV above the valence-band top and 4.57 eV below the conduction-band bottom. No positive state was found to be stable in the gap (but no starting structure put a second hole into the first one's distortion).", "Counting from the valence-band top, the study from r²SCAN's energies, in the same gap, has (0/−1) at 3.44 eV. That study's energy at a charge of 0 isn't plain r²SCAN's, whose self-interaction tends to spread a carrier. The trapped hole's energy is taken from its orbital, as calculated in the same structure without that carrier.", "At a charge of −1, it has 6 F at 1.77 to 1.94 Å, where Ti had 6 F at 1.84 to 1.95 Å. At a charge of 0, with one unpaired electron and 97% of the atoms' spin on two F, it has 6 F at 1.70 to 1.87 Å, where Ti had 6 F at 1.84 to 1.95 Å.", "At a charge of 0, HSE06 leaves a force of 0.7 eV/Å, net of any in the perfect cell, on an atom, so that state might gain up to some tenths of an eV by relaxing. With self-interaction taken out, the study in r²SCAN traps a hole 3.44 eV from the valence-band top, at a charge of 0. Methods can differ by half an eV or more on such a carrier, even on one structure.", "HSE06 often makes so wide a gap too narrow, by a few tenths of an eV or, in the widest, by over 2 eV, so levels may lie further from one edge or both than is given, and one just inside the true gap may be missed."]}, "run_times": {"this_property": ["Our DFT code, r²SCAN single point (14 atoms, 63 k-points): 12 s on 4 vCPUs (Intel Xeon).", "Our DFT code, HSE06 single point with band energies (14 atoms, 32 k-points, bands at 1 k-point): 27 s on 16 vCPUs (Intel Xeon).", "Our DFT code, r²SCAN single point with band energies (14 atoms, 128 k-points, bands at 4 k-points): 10 s on 4 vCPUs (Intel Xeon).", "Our DFT code, r²SCAN DFPT Γ-point phonons, permittivity and Born charges with their ground state (14 atoms, 63 k-points, further k-points of its own for the field's response): 40 s on 16 vCPUs (Intel Xeon).", "pydefect, finite-size charge corrections, 18 runs: 2 to 4 s each on 4 vCPUs, summing to 42 s.", "Its runs, timed or not, include those on the perfect crystal, and the semilocal search for the defect's structures."]}}